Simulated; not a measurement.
{"formula": "Ba2YMoO6", "space_group": "P2_1/c", "property": "band gap", "method": {"name": "HSE06, without phonons or spin–orbit coupling", "program": "dft", "known_error": "In our one test on a magnet of a 4d or 5d metal HSE06's gap was about 2 eV wider than the measured one, and in 44 magnetic insulators of 3d metals it missed by 0.7 eV on average."}, "notes": ["Those differ slightly, which adds to the error of any difference between the runs, and can by itself fail a check.", "Whether the gap is direct is left open, since the calculated cell is nearly 2 copies of a smaller one, whose bands it folds together.", "An atomic sphere holds only a third to three quarters of a 4d or 5d ion's spin.", "The remaining notes are on the crystal's structure and ground state.", "The crystal's structure is within 0.1 Å of space group C2/m.", "The gap in r²SCAN+U may be too narrow, but a U on Mo or W can also open a gap in a crystal that is really a metal.", "r²SCAN+U can choose the wrong magnetic order, or give one to a crystal that really has none.", "A U can give moments to a compound with one d electron that really has none, as it does the metal SrVO₃, and VO₂, whose ions really pair.", "With a U, an order of the d orbitals can distort a crystal far more than it really does."], "caution": "Some of these results are doubtful; see the notes after them.", "values": {"band_gap_eV": 1.08, "gap_type": null, "least_direct_gap_eV": null, "sizes_of_the_largest_moments_within_atomic_spheres_μB": {"Mo": 0.51}}, "structure": {"cell": {"a": 5.938, "b": 5.929, "c": 10.334, "beta": 125.05}, "sites": [["Ba", "4e", 0.2504, 0.0001, 0.7501], ["Y", "2a", 0, 0, 0], ["Mo", "2d", 0.5, 0, 0.5], ["O", "4e", 0.2522, 0.7384, 0.9903], ["O", "4e", 0.2624, 0.229, 0.4913], ["O", "4e", 0.2811, 0.0006, 0.2626]], "relaxed_in": "r²SCAN+U (U = 2.7 eV on Mo)", "starting_structure": "a calculated one from the Alexandria database"}, "ground_state": {"method": "r²SCAN+U", "program": "dft", "energy_above_hull_meV_per_atom": 0, "band_gap_eV": 0.74, "magnetic_order": "ferromagnetic", "kind_of_order_is_decided_in_this_method": false}, "notes_on_the_results": {"notes": ["HSE06 can hold up moments and open a false gap in a compound of a 4d or 5d metal that is really a metal, as many ruthenates and molybdates are.", "The remaining notes are on the crystal's structure and ground state.", "The starting structure has space group C2/m with 10 atoms in the primitive cell.", "The magnetic order is undecided, since an order that lay near or below parallel spins in rougher runs has no final run on this structure.", "The search for the ground state also went on from the structure and moments of another calculation of this crystal, which had ended lower than its usual starts, and whose times aren't counted here. That calculation began from its own structure, in space group P2_1/c, which may have been a measured one."]}, "run_times": {"this_property": ["HSE06 single point with band energies (20 atoms, 24 k-points, bands at 5 k-points, spin-polarised): 78 s on 16 vCPUs (Intel Xeon).", "PBEsol+U single point (20 atoms, 8 k-points, spin-polarised): 10 s on 4 vCPUs (Intel Xeon).", "PBEsol+U single point (20 atoms, 8 k-points, spin-polarised): 5 s on 16 vCPUs (Intel Xeon).", "PBEsol+U search for the lowest filling of the orbitals (20 atoms, 8 k-points, spin-polarised, light settings): 3.3 min on 4 vCPUs (Intel Xeon).", "HSE06 single point with band energies (20 atoms, 24 k-points, bands at 5 k-points, spin-polarised): 16 min on 16 vCPUs (Intel Xeon).", "Together these used 4.8 vCPU-hours."]}}